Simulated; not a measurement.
{"formula": "KAuPSe2S", "space_group": "C2/m", "property": "orbital make-up of the electronic states", "method": {"name": "r²SCAN+rVV10, with Löwdin's projections of the states", "program": "our DFT code", "known_error": "In our tests on 61 crystals, our DFT code and VASP agreed within 0.05 eV on a centre and 1 point on a share nine times in ten, but another choice of orbitals often changes a share by 10 to 60% of itself, and typically moves a centre by 0.1 eV, or by 0.3 for an early metal's d and 0.7 for a metal's p."}, "notes": ["Our DFT code projects the states on free atoms' orbitals, made orthogonal by Löwdin's method, and our own script averages over energy, so counts and shares are approximate.", "A shell's centre is the mean energy of the middle 80% of its filled states, over all its element's atoms, and its marks are the means around their 10% and 90% points. Its count includes its share of the bonds, so a formally empty shell has one too.", "Energies are from the valence-band top, and states are counted down to −12 eV, or −17 for K 3p, P 3p, Se 4p and S 3p. A shell may have gaps between its marks, so its centre is a mean and needn't be a level. Weight in a distant band can pull a mark far out, and the centre too.", "The shares of the highest filled and the lowest empty state are means over any states that are degenerate with them. Those within 0.3 eV can differ, since a flatter band nearby can outweigh that state.", "These states are calculated without spin–orbit coupling, which would split Au 5d and Se 4p.", "The remaining notes are on the crystal's structure and ground state.", "The gap in r²SCAN+rVV10 is typically 20 to 30% too narrow, by our tests."], "caution": "Some of these results are doubtful; see the notes after them.", "values": {"filled_shells": {"K 3p": {"electrons_per_atom": 6.0, "centre_eV": -13.51, "lower_mark_eV": -13.7, "upper_mark_eV": -13.3}, "Au 5d": {"electrons_per_atom": 9.6, "centre_eV": -3.23, "lower_mark_eV": -4.8, "upper_mark_eV": -1.9}, "P 3p": {"electrons_per_atom": 3.0, "centre_eV": null, "lower_mark_eV": null, "upper_mark_eV": -2.9}, "Se 4p": {"electrons_per_atom": 4.5, "centre_eV": -2.86, "lower_mark_eV": -6.3, "upper_mark_eV": -0.7}, "S 3p": {"electrons_per_atom": 4.7, "centre_eV": -2.51, "lower_mark_eV": -6.1, "upper_mark_eV": -0.9}}, "shares_within_0.3_eV_of_the_valence_band_top_percent": {"Se 4p": 78, "Au 5d": 9, "S 3p": 9, "P 3p": 1, "the rest": 3}, "shares_within_0.3_eV_of_the_conduction_band_bottom_percent": {"Se 4p": 30, "P 3p": 14, "S 3p": 4, "Au 5d": 3, "the rest": 49}, "shares_of_the_highest_filled_state_percent": {"Se 4p": 79, "Au 5d": 9, "S 3p": 9, "the rest": 2}, "shares_of_the_lowest_empty_state_percent": {"Se 4p": 28, "P 3p": 14, "Au 5d": 3, "S 3p": 2, "the rest": 52}}, "structure": {"cell": {"a": 11.931, "b": 7.139, "c": 8.058, "beta": 115.17}, "sites": [["K", "4i", 0.2005, 0, 0.7569], ["Au", "4g", 0, 0.2327, 0], ["P", "4i", 0.4768, 0, 0.3489], ["Se", "8j", 0.0779, 0.244, 0.3297], ["S", "4i", 0.2949, 0, 0.2021]], "relaxed_in": "r²SCAN+rVV10", "starting_structure": "a calculated one from the Open Quantum Materials Database"}, "ground_state": {"method": "r²SCAN+rVV10", "program": "our DFT code", "energy_above_hull_meV_per_atom": 3, "magnetic_order": "none"}, "notes_on_the_results": {"notes": ["Part of P 3p lies far down, among the s bands, which pull its lower mark down to −13.5 eV, and can pull its centre too, which comes out at −6.88 eV, so neither is given as a value.", "The highest energy at which K 3p holds most of the states is −13.37 eV, with no empty range between that and the next filled states.", "The rest of the states lies in shells that aren't named, such as most elements' outer s, or in no orbital, as between the atoms. At the conduction-band bottom it is so large that the named shells are a poor description. Most metals' empty p shells aren't projected on, so their neighbours' counts and shares take in part of that weight."]}, "run_times": {"this_property": ["Our DFT code, r²SCAN+rVV10 single point with density of states (12 atoms, 100 k-points, 800-point k-mesh for the density of states): 46 s on 16 vCPUs (Intel Xeon)."]}}